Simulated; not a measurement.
{"formula": "Ag2CdI4", "space_group": "I-42m", "property": "second-order optical susceptibility", "method": {"name": "r²SCAN perturbation theory to third order, for the electrons at low frequency with the ions held, on the structure from r²SCAN+rVV10", "program": "The DFT code, with our own scripts for the figures over directions", "known_error": "In our tests on 17 crystals with gaps over 1.5 eV in r²SCAN, a main entry was typically 15% from the one measured with infrared light and at worst 3 times it, in NaNO₂, and small entries were far rougher."}, "notes": ["The response has local fields but no excitons, and keeps r²SCAN's own gap, which is about 2.2 eV on its k-mesh, though a mesh can miss the band edges.", "d is half of χ⁽²⁾, in Voigt's notation with x, y and z along a, b and c. Symmetry, and Kleinman's at low frequency, gives the entries that aren't listed, and all change sign in the inverted crystal.", "A powder's d is Kurtz and Perry's root mean square over orientations, which ignores phase matching. The largest d is a size, without its sign.", "Miller's ratio is the powder's d over the cube of the mean linear susceptibility.", "A direction in square brackets is a lattice vector's.", "The values leave out spin–orbit coupling.", "The remaining notes are on the crystal's structure and ground state.", "r²SCAN+rVV10 puts Cu's and Ag's filled d levels too high, so such a compound's gap is typically 1 to 2 eV too narrow, and can close.", "With spin–orbit coupling a gap in r²SCAN+rVV10 is usually too narrow, so it needn't be nearer the real one than the gap without."], "values": {"powder_d_pm_per_V": 8.21, "largest_d_with_pump_and_harmonic_polarised_alike_pm_per_V": 11.2, "light_polarised_for_that_d": "along [221]", "d_pm_per_V": {"d14": -9.71}, "refractive_indices_for_light_polarised": {"across c": 2.12, "along c": 2.126}, "miller_ratio_pm_per_V": 0.191}, "structure": {"cell": {"a": 6.386, "c": 12.574}, "sites": [["Ag", "4d", 0, 0.5, 0.25], ["Cd", "2a", 0, 0, 0], ["I", "8i", 0.2339, 0.2339, 0.384]], "relaxed_in": "r²SCAN+rVV10", "starting_structure": "a calculated one from the Materials Project"}, "ground_state": {"method": "r²SCAN+rVV10", "program": "dft", "energy_above_hull_meV_per_atom": 21, "magnetic_order": "none"}, "run_times": {"this_property": ["r²SCAN DFPT Raman tensors and χ⁽²⁾ with their ground state (7 atoms, 4×4×4 k-mesh, 7×7×7 k-mesh for the density and further k-points of its own for the field's response): 1.8 min on 16 vCPUs (AMD EPYC)."]}}